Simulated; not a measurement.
{"title": "Electromigration barriers: the Cu vacancy on CuAl(11-1)", "crystal": {"formula": "CuAl", "structure": "space group C2/m", "space group": "C2/m (12)", "r²SCAN conventional cell's edges in Å, and its angles": [11.975, 4.066, 6.854, 90.0, 124.883, 90.0]}, "face": "A bare cut whose top atoms have shifted to the lowest form that was found within its own cell. The learned potentials PET-MAD and PET-OMat searched each of this plane's 3 cuts for such forms, and DFT relaxed their lowest few. Such a form can have a whole layer shifted, or atoms exchanged. Another cut was the lowest before that search, but in deeper slabs this form lies 0.14 J/m² (about 9% of the plane's surface energy) under it in r²SCAN. The lower one is richer in Al, so their order is that for a stoichiometric bulk's chemical potentials at 300 °C, and can reverse in a bulk that is short of Al. There was no search for a wider reconstruction. It has Al outermost. Those cuts are all between whole layers. A face with only part of its top layer wasn't among them, and can be lower.", "method": "Plane-wave PAW DFT, in a periodic slab of 78 atoms, 8.4 Å thick, with its lowest layers held, about 15 Å of vacuum and a dipole correction, at the perfect crystal's lattice at 0 K, with no spin–orbit coupling or zero-point energy. The learned potential PET-MAD proposed the starting structures, and gives none of the values. Structures and vibrations are r²SCAN's, without spin, with 0.25 eV of Gaussian smearing and k-points about 0.24 Å⁻¹ apart. Energies are single points on an interpolated mesh that is twice as fine, extrapolated from 0.15 eV of smearing to none, each with a search for lower electronic and magnetic states at 0.32 Å⁻¹. PBEsol and RPBE take those structures, scaled to their own volumes of the crystal. The smooth cutoff's middle is 450 eV in r²SCAN and 360 eV in the others. The vibrations of form 2, form 3, form 5, form 4 and the saddle of hop 4 were run separately, in 28 minutes on an H100, and aren't among its listed runs.", "lab_check": "This method missed its lab check. The main method differed from 11 measured barriers of a metal's own adatom, on faces of Al, Cu, Ir, Rh and W, by 22% on average (9 too high), and gave no value for 1 more. Our limit for passing is 20%. Vacancies, formation energies and compounds' faces are unchecked.", "our_tests": "In r²SCAN, on pure metals, larger slabs moved 47 defects' easiest barriers on average by 5% of their mean size (0.29 eV at most, and 8 by over 10%), their formation energies by 10% (0.22 eV, and 22), and 39 activation energies by 4% (0.28 eV, and 7). Denser k-points moved barriers and activation energies by under 1% on average, and δD's prefactor by up to twofold. Compounds' faces weren't tested so. A search can miss a lower form or route. ", "about": "As this defect travels it carries 1 Cu atom the other way. A migration barrier is the highest saddle of the lowest route found on which the defect advances without end, over the lowest form that has the same atoms, which needn't lie on that route. How much it carries depends on its number too, so the activation energy adds its formation energy, with atoms taken from or given to the bulk. That is an effective energy at 300 °C, with the chemical potentials that the bulk's single defects set at the exact composition. δD is its number per area in equilibrium, with its vibrations' entropy, times its diffusion coefficient and an atom's volume, on a terrace with no steps or thermal expansion. Neither δD nor the activation energy is given where it forms for under 0.15 eV in this slab, since a face with so cheap a defect wouldn't stay in this form. Rates are from classical harmonic transition-state theory, with the forms in equilibrium with each other, and are poor for barriers under about 0.15 eV. All methods use r²SCAN's vibrations of all the free atoms, in which any mode under 0.8 THz counts as that, but for a saddle's unstable one. Diffusion is that of a walk on the listed hops. A hop with no prefactor of its own takes that of r²SCAN's limiting one, and a form with no vibrations of its own takes the entropy of r²SCAN's lowest. The walk's count of parallel paths can be threefold off. The temperatures stand for a working chip, an accelerated test and the hottest step in making its wiring, at zero pressure. The current's force isn't calculated here. Lengths are in Å, volumes in Å³, charges in e and moments in μB. Bader charges are rough, and are left out where the program found their basins unstable. In r²SCAN the Cu vacancy on (11-1) rests at 0 K as Al vacancy and Al on Cu's site, which is 0.56 eV lower, and its barrier counts from there.", "search": {"about": "The potential tried hops of near atoms of either element into an empty site, and of two in a chain where one alone fell back. The defect had to stay within about 5 Å across, with at most three further misplaced atoms or empty sites, and no deeper than 1.6 Å. That width left out its displaced neighbours. A second search, from another seed, went on from the first. It sought no saddle over 7 eV. r²SCAN screened the likely hops by single points, and refined the lowest routes by climbing-image elastic bands.", "on the potential": {"forms": 43, "elastic bands": 390}, "in r²SCAN": {"single points": 15, "relaxations": 9, "elastic bands": 9}}, "effective formation energy of its lowest form, eV": {"r²SCAN": -0.06, "PBEsol": -0.08, "RPBE": -0.08, "spread": "0.02 eV, or 27% of their mean size"}, "supercell": [[11.3421, 6.1904, 0.0], [-7.6274, 6.1904, 0.0], [0.0, 0.0, 23.0]], "top layers of the clean face, in r²SCAN": {"Al": {"mean Bader charge": 0.96}, "Cu": {"mean Bader charge": -1.62}}, "forms, with energies over each method's lowest": [{"form": 1, "energy, eV": {"r²SCAN": 0.0, "PBEsol": 0.0, "RPBE": 0.0}, "in r²SCAN": {"parts": [{"part": "Al vacancy", "site's depth under the top": 0.0, "neighbours": {"Al": "1 at 2.15, 1 at 2.60, 1 at 2.65, 1 at 3.07", "Cu": "1 at 2.43, 1 at 2.59"}, "neighbours in the perfect cell": {"Cu": "1 at 2.48, 1 at 2.54, 1 at 2.56", "Al": "2 at 2.70, 1 at 2.82"}}, {"part": "Al on Cu's site", "site's depth under the top": 1.2, "neighbours": {"Cu": "2 at 2.54, 1 at 2.97", "Al": "1 at 2.58, 1 at 2.60, 1 at 2.74, 1 at 2.83, 1 at 2.85"}}], "the parts' distances from each other, from an antisite's lattice site": [2.48], "structure": {"elements, in order": "Al15Cu15Al27Cu20", "positions": [[2.5605, 5.5858, 6.5], [0.5877, 2.6338, 6.7666], [3.3333, 2.1975, 7.5919], [0.0563, 5.4359, 7.8584], [3.8165, 4.7056, 8.9276], [8.8837, 5.5858, 6.5], [-0.7166, 8.8242, 6.7666], [2.029, 8.3879, 7.5919], [6.3795, 5.4359, 7.8584], [2.5122, 10.896, 8.9276], [-3.7627, 5.5858, 6.5], [5.6066, 8.8242, 6.7666], [8.3522, 8.3879, 7.5919], [-6.2669, 5.4359, 7.8584], [-2.5067, 4.7056, 8.9276], [4.6936, 4.0899, 6.6084], [-2.0768, 6.9318, 7.75], [-0.7255, 3.1257, 8.8657], [1.307, 1.6104, 8.9276], [-4.2878, 6.2855, 8.9895], [3.3893, 10.2803, 6.6084], [4.2463, 6.9318, 7.75], [5.5977, 3.1257, 8.8657], [0.0027, 7.8008, 8.9276], [2.0353, 6.2855, 8.9895], [-1.6296, 4.0899, 6.6084], [-0.7726, 0.7414, 7.75], [4.2934, 9.3161, 8.8657], [6.3259, 7.8008, 8.9276], [8.3585, 6.2855, 8.9895], [1.2408, 3.9532, 9.9989], [-2.0249, 7.2026, 10.2588], [-5.5817, 6.7357, 11.1268], [5.1149, 3.8013, 11.2938], [2.5664, 3.0608, 12.6865], [0.0428, 2.2987, 13.4536], [2.7564, 5.5144, 13.7977], [-1.1796, 6.319, 14.965], [-3.394, 8.004, 14.9034], [-0.0551, 10.1454, 10.0022], [4.2925, 7.1963, 10.2388], [0.7414, 6.7295, 11.1313], [3.8197, 10.0236, 11.2768], [1.3134, 9.3074, 12.7323], [-1.1569, 8.5113, 13.379], [9.1829, 5.5971, 13.8472], [5.0893, 6.2629, 14.9034], [2.9017, 8.0, 14.8132], [6.2752, 10.1453, 9.9849], [-0.6834, 0.9849, 10.2669], [7.0502, 6.7289, 11.1229], [-1.232, 3.8019, 11.308], [-3.7117, 3.0851, 12.6278], [5.172, 8.4909, 13.3666], [-3.4616, 5.493, 13.7782], [1.9555, 0.6191, 13.9705], [-2.3481, 1.9418, 14.7927], [3.342, 2.5016, 10.1643], [2.9173, 5.2091, 11.2219], [-3.3495, 7.6148, 12.3002], [3.7048, 12.3393, 12.5], [0.6879, 4.6245, 12.6253], [-1.5556, 4.0414, 13.9103], [2.0414, 8.6983, 10.1641], [9.258, 5.2103, 11.2507], [2.9782, 7.6087, 12.2552], [-1.3199, 6.1294, 12.3859], [7.0337, 4.6527, 12.6199], [0.8147, 7.0218, 13.6908], [4.6953, 3.9922, 13.8157], [-2.9713, 2.4941, 10.1379], [-3.4075, 5.2325, 11.2123], [9.2981, 7.5941, 12.2227], [4.9809, 6.1168, 12.3667], [-5.5985, 4.6549, 12.6226], [7.12, 6.9939, 13.6748], [3.431, 10.1868, 13.7699]]}}}, {"form": 2, "energy, eV": {"r²SCAN": 0.04, "PBEsol": 0.02, "RPBE": 0.05}, "in r²SCAN": {"parts": [{"part": "Al vacancy", "site's depth under the top": 0.0}, {"part": "Al on Cu's site", "site's depth under the top": 1.1}], "the parts' distances from each other, from an antisite's lattice site": [2.54], "its vibrations' entropy over form 1's, in k": -0.1, "its share of these defects at 300 °C": 0.23}}, {"form": 3, "energy, eV": {"r²SCAN": 0.12, "PBEsol": 0.1, "RPBE": 0.01}, "in r²SCAN": {"parts": [{"part": "Al vacancy", "site's depth under the top": 0.0}, {"part": "Al vacancy", "site's depth under the top": 0.1}, {"part": "Al on Cu's site", "site's depth under the top": 1.2}, {"part": "Al adatom", "height over the top": 0.05, "straight beneath": "Cu, 2.6 down", "neighbours": {"Cu": "1 at 2.48, 1 at 2.57, 1 at 2.67", "Al": "1 at 2.56, 1 at 2.69, 1 at 2.79"}}], "the parts' distances from each other, from an antisite's lattice site": [2.82, 2.48, 4.54, 4.5, 3.84, 4.31], "its vibrations' entropy over form 1's, in k": 0.0, "its share of these defects at 300 °C": 0.06}}, {"form": 4, "energy, eV": {"r²SCAN": 0.14, "PBEsol": 0.13, "RPBE": 0.07}, "in r²SCAN": {"parts": [{"part": "Al vacancy", "site's depth under the top": 0.0}, {"part": "Al on Cu's site", "site's depth under the top": 1.1}], "the parts' distances from each other, from an antisite's lattice site": [4.42], "other atoms far off any site, with that distance": [["Al", 0.68]], "its vibrations' entropy over form 1's, in k": -0.3, "its share of these defects at 300 °C": 0.03}}, {"form": 5, "energy, eV": {"r²SCAN": 0.15, "PBEsol": 0.17, "RPBE": 0.02}, "in r²SCAN": {"parts": [{"part": "Al vacancy", "site's depth under the top": 0.0}, {"part": "Al vacancy", "site's depth under the top": 0.1}, {"part": "Cu vacancy", "site's depth under the top": 1.1}, {"part": "Al on Cu's site", "site's depth under the top": 1.2}, {"part": "Al adatom", "height over the top": 0.1, "straight beneath": "Cu, 2.6 down", "neighbours": {"Cu": "1 at 2.39, 2 at 2.64", "Al": "1 at 2.49, 1 at 2.76, 1 at 2.82"}}, {"part": "Cu adatom", "height over the top": -0.19, "straight beneath": "no atom", "neighbours": {"Al": "1 at 2.39, 1 at 2.44, 1 at 2.46, 1 at 2.51, 1 at 2.54, 1 at 2.63", "Cu": "1 at 2.89"}}], "the parts' distances from each other, from an antisite's lattice site": [2.82, 4.42, 2.48, 4.62, 3.57, 2.47, 4.5, 3.8, 4.36, 4.9, 2.37, 3.87, 4.47, 2.47, 2.39], "its vibrations' entropy over form 1's, in k": 0.7, "its share of these defects at 300 °C": 0.06}}, {"form": 6, "energy, eV": {"r²SCAN": 0.18, "PBEsol": 0.15, "RPBE": 0.17}, "in r²SCAN": {"parts": [{"part": "Al vacancy", "site's depth under the top": 0.1}, {"part": "Al on Cu's site", "site's depth under the top": 1.1}], "the parts' distances from each other, from an antisite's lattice site": [2.47], "other atoms far off any site, with that distance": [["Al", 0.7]]}}, {"form": 7, "energy, eV": {"r²SCAN": 0.56, "PBEsol": 0.54, "RPBE": 0.53}, "in r²SCAN": {"parts": [{"part": "Cu vacancy", "site's depth under the top": 1.1}]}}, {"form": 8, "energy, eV": {"r²SCAN": 0.77, "PBEsol": 0.77, "RPBE": 0.61}, "in r²SCAN": {"parts": [{"part": "Al vacancy", "site's depth under the top": 0.0}, {"part": "Cu vacancy", "site's depth under the top": 1.1}, {"part": "Al on Cu's site", "site's depth under the top": 1.2}, {"part": "Cu adatom", "height over the top": -0.3, "straight beneath": "no atom", "neighbours": {"Al": "1 at 2.36, 1 at 2.45, 1 at 2.50, 2 at 2.54", "Cu": "1 at 2.72"}}], "the parts' distances from each other, from an antisite's lattice site": [6.18, 2.48, 3.58, 4.13, 3.02, 2.49]}}], "hops, with energies likewise": [{"hop": 1, "from form": 6, "to form": 5, "moves": ["Cu goes 2.46 Å, from Cu's site to off the sites", "Al goes 2.03 Å, from Cu's site to off the sites", "Al goes 2.0 Å, from Al's site to Cu's site"], "saddle, eV": {"r²SCAN": 0.72, "PBEsol": 0.64, "RPBE": 0.49}}, {"hop": 2, "from form": 1, "to form": 5, "moves": ["Al goes 3.87 Å, from Al's site to off the sites", "Cu goes 3.83 Å, from Cu's site to off the sites"], "saddle, eV": {"r²SCAN": 0.75, "PBEsol": 0.72, "RPBE": 0.51}}, {"hop": 3, "from form": 7, "to form": 6, "moves": ["Al goes 2.42 Å, from Al's site to Cu's site"], "saddle, eV": {"r²SCAN": 0.73, "PBEsol": 0.6, "RPBE": 0.69}}, {"hop": 4, "from form": 1, "to form": 8, "moves": ["Cu goes 2.98 Å, from Cu's site to off the sites"], "saddle, eV": {"r²SCAN": 1.33, "PBEsol": 1.29, "RPBE": 1.05}, "r²SCAN Vineyard prefactor from form 1, THz": 20.0}, {"hop": 5, "from form": 7, "to form": 8, "moves": ["Cu goes 2.5 Å, from Cu's site to off the sites", "Al goes 2.18 Å, from Al's site to Cu's site"], "saddle, eV": {"r²SCAN": 1.44, "PBEsol": 1.33, "RPBE": 1.2}, "r²SCAN Vineyard prefactor from form 1, THz": 22.0}, {"hop": 6, "from form": 7, "to form": 1, "moves": ["Cu goes 3.82 Å, from Cu's site to Cu's site", "Al goes 2.18 Å, from Al's site to Cu's site"], "saddle, eV": {"r²SCAN": 2.0, "PBEsol": 1.95, "RPBE": 1.69}, "r²SCAN Vineyard prefactor from form 1, THz": 27.0}], "directions": {"along [1-10]": {"the hops in one period of r²SCAN's route, each in some orientation and sense": [5, 4, 2, 1, 3], "limiting hop": {"r²SCAN": 5, "PBEsol": 5, "RPBE": 5}, "migration barrier, eV": {"r²SCAN": 1.44, "PBEsol": 1.33, "RPBE": 1.2, "spread": "0.24 eV, or 18% of their mean size"}, "each method's limiting saddle over the plain Cu vacancy on (11-1), eV": {"r²SCAN": 0.88, "PBEsol": 0.79, "RPBE": 0.67}, "rates": {"r²SCAN unstable mode, i THz": 1.9, "r²SCAN Vineyard prefactor from form 1, in the fixed cell, THz": 22.0, "log10 of the passages over one such saddle each way, per second, over the number of defects in the lowest form": {"100 °C": {"r²SCAN": -6.2, "PBEsol": -4.7, "RPBE": -2.9, "spread": 3.3}, "300 °C": {"r²SCAN": 0.6, "PBEsol": 1.6, "RPBE": 2.8, "spread": 2.2}, "400 °C": {"r²SCAN": 2.5, "PBEsol": 3.4, "RPBE": 4.4, "spread": 1.9}}}, "log10 of the defect's own diffusion coefficient at 300 °C, in cm²/s": {"r²SCAN": -14.0, "PBEsol": -13.2, "RPBE": -12.2}, "limiting saddle, in r²SCAN": {"moving atoms": [{"element": "Cu", "off the straight line": 0.56, "neighbours": {"Al": "1 at 2.34, 1 at 2.36, 1 at 2.43, 1 at 2.47"}, "Bader charge": -1.55}, {"element": "Al", "off the straight line": 0.61, "neighbours": {"Cu": "1 at 2.36, 1 at 2.46, 1 at 2.48, 1 at 2.52", "Al": "1 at 2.81, 1 at 2.88"}, "Bader charge": 1.19}], "structure": {"elements, in order": "Al15Cu15Al27Cu20", "positions": [[2.5605, 5.5858, 6.5], [0.5877, 2.6338, 6.7666], [3.3333, 2.1975, 7.5919], [0.0563, 5.4359, 7.8584], [3.8165, 4.7056, 8.9276], [8.8837, 5.5858, 6.5], [-0.7166, 8.8242, 6.7666], [2.029, 8.3879, 7.5919], [6.3795, 5.4359, 7.8584], [2.5122, 10.896, 8.9276], [-3.7627, 5.5858, 6.5], [5.6066, 8.8242, 6.7666], [8.3522, 8.3879, 7.5919], [-6.2669, 5.4359, 7.8584], [-2.5067, 4.7056, 8.9276], [4.6936, 4.0899, 6.6084], [-2.0768, 6.9318, 7.75], [-0.7255, 3.1257, 8.8657], [1.307, 1.6104, 8.9276], [-4.2878, 6.2855, 8.9895], [3.3893, 10.2803, 6.6084], [4.2463, 6.9318, 7.75], [5.5977, 3.1257, 8.8657], [0.0027, 7.8008, 8.9276], [2.0353, 6.2855, 8.9895], [-1.6296, 4.0899, 6.6084], [-0.7726, 0.7414, 7.75], [4.2934, 9.3161, 8.8657], [6.3259, 7.8008, 8.9276], [8.3585, 6.2855, 8.9895], [1.2438, 3.9524, 10.0014], [-2.016, 7.1842, 10.2428], [-5.5721, 6.7394, 11.1284], [5.1021, 3.7838, 11.2543], [2.6541, 3.1387, 12.7272], [0.194, 2.3553, 13.264], [2.9038, 5.625, 13.8372], [-1.2596, 6.362, 14.9257], [-3.4482, 8.0277, 14.7991], [-0.0416, 10.1549, 9.9793], [4.2932, 7.2038, 10.2213], [0.7159, 6.7634, 11.1269], [3.7997, 9.9808, 11.3122], [1.3076, 9.3073, 12.6501], [-1.1448, 8.4949, 13.3209], [8.9979, 5.6392, 13.8099], [6.2083, 6.0133, 14.4223], [2.6333, 8.1688, 14.8079], [6.2656, 10.1483, 10.0028], [-0.7183, 1.01, 10.2461], [7.0858, 6.7572, 11.198], [-1.2159, 3.809, 11.3656], [-3.752, 3.0651, 12.6079], [5.0661, 8.4081, 13.5053], [-3.4895, 5.493, 13.8074], [0.1216, 0.1516, 14.8773], [-1.8245, 1.9604, 14.9335], [3.3405, 2.4906, 10.1382], [2.9248, 5.2248, 11.2175], [-3.3224, 7.6203, 12.2485], [3.7119, 12.3085, 12.3526], [0.7713, 4.6797, 12.534], [-5.4674, 7.0125, 13.6508], [2.0464, 8.6927, 10.1392], [9.2316, 5.2701, 11.2472], [2.9668, 7.6085, 12.2328], [-1.3282, 6.0999, 12.4116], [7.0229, 4.6143, 12.5384], [0.7923, 6.9748, 13.6964], [4.7712, 4.0373, 13.7977], [-2.9712, 2.4935, 10.1814], [-3.3904, 5.2008, 11.2544], [9.3667, 7.6638, 12.3206], [4.9679, 6.1203, 12.3016], [-5.6354, 4.6201, 12.6559], [7.189, 8.1393, 14.7331], [3.3824, 10.2534, 13.8357]]}}}, "across [1-10]": {"the hops in one period of r²SCAN's route, each in some orientation and sense": [6, 4, 5], "limiting hop": {"r²SCAN": 6, "PBEsol": 6, "RPBE": 6}, "migration barrier, eV": {"r²SCAN": 2.0, "PBEsol": 1.95, "RPBE": 1.69, "spread": "0.31 eV, or 16% of their mean size"}, "each method's limiting saddle over the plain Cu vacancy on (11-1), eV": {"r²SCAN": 1.43, "PBEsol": 1.41, "RPBE": 1.16}, "rates": {"r²SCAN unstable mode, i THz": 1.0, "r²SCAN Vineyard prefactor from form 1, in the fixed cell, THz": 27.0, "log10 of the passages over one such saddle each way, per second, over the number of defects in the lowest form": {"100 °C": {"r²SCAN": -13.5, "PBEsol": -12.9, "RPBE": -9.4, "spread": 4.1}, "300 °C": {"r²SCAN": -4.1, "PBEsol": -3.7, "RPBE": -1.4, "spread": 2.7}, "400 °C": {"r²SCAN": -1.5, "PBEsol": -1.2, "RPBE": 0.8, "spread": 2.3}}}, "log10 of the defect's own diffusion coefficient at 300 °C, in cm²/s": {"r²SCAN": -18.7, "PBEsol": -18.4, "RPBE": -16.4}, "limiting saddle, in r²SCAN": {"moving atoms": [{"element": "Cu", "off the straight line": 0.96, "neighbours": {"Cu": "1 at 2.32, 1 at 2.61", "Al": "1 at 2.35, 1 at 2.55, 1 at 2.97"}}, {"element": "Al", "off the straight line": 0.41, "neighbours": {"Cu": "1 at 2.35, 1 at 2.80", "Al": "1 at 2.60, 1 at 2.68, 1 at 2.71"}}], "structure": {"elements, in order": "Al15Cu15Al27Cu20", "positions": [[2.5605, 5.5858, 6.5], [0.5877, 2.6338, 6.7666], [3.3333, 2.1975, 7.5919], [0.0563, 5.4359, 7.8584], [3.8165, 4.7056, 8.9276], [8.8837, 5.5858, 6.5], [-0.7166, 8.8242, 6.7666], [2.029, 8.3879, 7.5919], [6.3795, 5.4359, 7.8584], [2.5122, 10.896, 8.9276], [-3.7627, 5.5858, 6.5], [5.6066, 8.8242, 6.7666], [8.3522, 8.3879, 7.5919], [-6.2669, 5.4359, 7.8584], [-2.5067, 4.7056, 8.9276], [4.6936, 4.0899, 6.6084], [-2.0768, 6.9318, 7.75], [-0.7255, 3.1257, 8.8657], [1.307, 1.6104, 8.9276], [-4.2878, 6.2855, 8.9895], [3.3893, 10.2803, 6.6084], [4.2463, 6.9318, 7.75], [5.5977, 3.1257, 8.8657], [0.0027, 7.8008, 8.9276], [2.0353, 6.2855, 8.9895], [-1.6296, 4.0899, 6.6084], [-0.7726, 0.7414, 7.75], [4.2934, 9.3161, 8.8657], [6.3259, 7.8008, 8.9276], [8.3585, 6.2855, 8.9895], [1.2696, 3.9627, 9.9441], [-1.9733, 7.1674, 10.2892], [-5.5884, 6.7273, 11.1166], [5.1106, 3.8052, 11.2664], [2.5933, 3.0822, 12.6066], [0.072, 2.4696, 13.3998], [2.5817, 5.5888, 13.8235], [-1.5588, 6.6486, 15.2701], [-3.6335, 8.1272, 14.7717], [-0.053, 10.1506, 9.9892], [4.3008, 7.2059, 10.2331], [0.7237, 6.8391, 11.2833], [3.8067, 10.0161, 11.2907], [1.3005, 9.2672, 12.7094], [-1.189, 8.4665, 13.2955], [9.0958, 5.5257, 13.7951], [5.0781, 6.2723, 14.8703], [3.018, 8.0255, 14.8197], [6.2736, 10.1469, 9.9993], [-0.7239, 0.9903, 10.2261], [7.0756, 6.7493, 11.1352], [-1.2475, 3.8103, 11.3192], [-3.6806, 3.1151, 12.717], [5.2038, 8.5267, 13.3454], [-3.5337, 5.5502, 13.8245], [0.0448, 0.2174, 14.9091], [-2.159, 1.8412, 14.7724], [3.3681, 2.4688, 10.1194], [2.926, 5.2565, 11.2458], [-3.3554, 7.588, 12.2429], [3.6802, 12.3347, 12.372], [0.7549, 4.6003, 12.3459], [-5.5845, 7.0468, 13.6294], [2.0374, 8.6884, 10.172], [9.2391, 5.2211, 11.2347], [3.0166, 7.6392, 12.2838], [-1.332, 6.0867, 12.5323], [7.0163, 4.6388, 12.625], [0.1472, 5.2298, 14.4996], [4.6415, 4.0754, 13.7261], [-2.9802, 2.5046, 10.1497], [-3.3788, 5.2043, 11.2507], [9.3378, 7.6421, 12.2486], [5.0112, 6.158, 12.3506], [-5.6117, 4.6596, 12.6104], [7.1477, 7.0188, 13.6877], [3.4375, 10.2328, 13.8294]]}}}}, "for reference, copper's vacancy on (111), calculated alike": {"migration barrier, eV": {"r²SCAN": 0.74, "PBEsol": 0.75, "RPBE": 0.63}, "activation energy, with its formation, eV": {"r²SCAN": 1.61, "PBEsol": 1.68, "RPBE": 1.35}}, "doubts": ["Some of these results are doubtful; see the notes after them."], "notes_on_the_results": {"doubts": ["In r²SCAN the Al adatom on (11-1) forms for under 0.15 eV, so in equilibrium this face wouldn't stay in this form.", "In r²SCAN the Cu vacancy on (11-1) forms for under 0.15 eV, so in equilibrium this face wouldn't stay in this form."]}, "run_times": ["r²SCAN relaxation of the crystal, and its stresses in each functional, in the DFT code (10 atoms): 344 s on 16 vCPUs (AMD EPYC).", "r²SCAN relaxation of the clean face in the DFT code (26 atoms): 19 s on 16 vCPUs (AMD EPYC).", "r²SCAN relaxation (78 atoms): 42 s on 16 vCPUs (AMD EPYC).", "r²SCAN single point, with a search for lower electronic states, in the DFT code, 15 runs (77 to 78 atoms): 19 to 40 s each on one H100.", "PBEsol single point, with a search for lower electronic states, in the DFT code (78 atoms): 219 s on 16 vCPUs (Intel Xeon).", "RPBE single point, with a search for lower electronic states, in the DFT code (78 atoms): 148 s on 16 vCPUs (Intel Xeon).", "r²SCAN vibrations in the DFT code (78 atoms): 3,125 s on 16 vCPUs (AMD EPYC).", "search for forms and paths on a learned potential (77 atoms): 1,736 s on 16 vCPUs (AMD EPYC).", "r²SCAN single points on proposed structures in the DFT code, 4 runs (77 atoms): 10 to 18 s each on one H100.", "r²SCAN relaxation, 9 runs (77 atoms): 9 to 18 s each on one H100.", "r²SCAN climbing-image elastic band in the DFT code, 9 runs (77 atoms): 25 to 51 s each on one H100.", "PBEsol single point, with a search for lower electronic states, in the DFT code, 14 runs (77 atoms): 13 to 28 s each on one H100.", "RPBE single point, with a search for lower electronic states, in the DFT code, 14 runs (77 atoms): 13 to 24 s each on one H100.", "r²SCAN vibrations, for some of the atoms, in the DFT code, 9 runs (77 atoms): 92 to 127 s each on one H100.", "search for forms and paths on a learned potential (77 atoms): 1,154 s on 32 vCPUs (AMD EPYC)."]}